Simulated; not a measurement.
{"material": "Pt3O4", "space_group": "Pm-3n (223)", "method": "Plane-wave PAW DFT in our DFT code, on a perfect, fully ordered crystal, which may really be disordered, or stable only at another pressure or temperature. The main method, r²SCAN, relaxed it at 0 K within its space group, and searched its primitive cell for a lower electronic or magnetic state. Its Fermi surface is in r²SCAN, PBEsol, LAK (the meta-GGA of Lebeda, Aschebrock and Kümmel), HSE06 and r²SCAN with spin–orbit coupling, all from that structure and any moments, with no further search. Spin–orbit coupling is left out unless it's named. The interpolated bands were cut into sheets at a row of energies, for a thermal mean at 295 K, and Chambers's formula was summed over the electrons' semiclassical orbits on them, without magnetic breakdown. Except in any section on phonons, the scattering isn't calculated. Every state is assumed to have either the same mean free path λ or the same relaxation time, whose size then cancels from the weak-field Hall coefficient.", "definitions": "The Hall tensor R is that of E = (R B) × J, and is negative for electrons. Its mean is a third of its trace. The Hall density is 1/|eR|, from that mean, and counts the carriers only for a single round pocket. ρλ is the resistivity times an equal path, and its mean is that of the mean conductivity. The Hall mobility is the size of the mean R over the mean resistivity, so in an anisotropic metal it mixes directions. It's left out where the anisotropy is extreme, or puts it above the mobility for every choice of axes. The ballistic conductance is per area of the named plane. x lies along a, y in the plane of a and b, and z at right angles to both.", "tests": "Our tests, as shares of a Hall tensor's largest component (or of 0.5e-10 m³/C, if that is more), for assumed scattering: in the main method, finer meshes and sheets moved about 4,000 metals' tensors at 0 K by a median 0.3%, about one in 100 by over 10%, and the worst by 56%. Our own sum over the triangles stands in for the orbits where the usual sheets failed, where ρλ differs over tenfold between directions, or where the tensors at 0 and 295 K lie very far apart. In PBEsol, VASP with BoltzTraP2 repeated 131 cells of up to 8 atoms within a median 2.5% for equal paths and 5% for equal times, though a tenth were over about 20% off, and the worst 73%. The finer settings moved the mean transverse magnetoresistance at 100 T nm by a median 0.3% of itself and up to 20%, where it's over 0.001%. HSE06's k-mesh is twice as coarse as the others', and neither it nor the phonons' meshes were tested.", "lab_check": "Our Hall coefficients missed their lab check, which was fixed beforehand for equal paths. In 15 nonmagnetic compounds at room temperature, two of them silicides and none an aluminide, the main method's differed from the measured ones by a median 59%, with one sign wrong, and 5 of 14 elements' signs were wrong too. For equal times the compounds' differed by 57%, with no sign wrong. With the phonons' own scattering they differed by 39%, with no sign wrong, in the 14 that gave a value. Most of the measurements are of films or were read off figures, and three doubtful ones were left out. Other studies of three of our worst misses, which we looked for only afterwards, differ from those used by up to tenfold and lie nearer to ours, so these figures may overstate our errors up to twofold.", "doubts": ["Some of these results are doubtful; see the notes after them."], "with_the_phonons'_scattering": "Its phonons weren't calculated, so its stability is unchecked too.", "Hall_coefficient_at_295_K_for_assumed_scattering_1e-10_m3_C": {"r²SCAN": {"equal_mean_free_paths": 1.0, "equal_relaxation_times": 2.2}, "PBEsol": {"equal_mean_free_paths": 0.891, "equal_relaxation_times": 1.78}, "LAK": {"equal_mean_free_paths": 1.09, "equal_relaxation_times": 2.46}, "HSE06": {"equal_mean_free_paths": 0.977, "equal_relaxation_times": 2.66}, "r²SCAN with spin–orbit coupling": {"equal_mean_free_paths": 1.01, "equal_relaxation_times": 3.75}}, "its_mean_for_equal_paths": {"sign": "All 5 methods with a value have it positive, though they share that assumption.", "range_across_methods_1e-10_m3_C": 0.199, "as_percent_of_their_mean_size": 20.0}, "from_that_mean": {"r²SCAN": {"sign": "as of holes", "Hall_density_1e22_per_cm3": 6.22, "Hall_density_per_atom": 0.778, "Hall_mobility_for_each_nm_of_path_cm2_V_s": 0.6}, "PBEsol": {"sign": "as of holes", "Hall_density_1e22_per_cm3": 7.0, "Hall_density_per_atom": 0.876, "Hall_mobility_for_each_nm_of_path_cm2_V_s": 0.529}, "LAK": {"sign": "as of holes", "Hall_density_1e22_per_cm3": 5.72, "Hall_density_per_atom": 0.716, "Hall_mobility_for_each_nm_of_path_cm2_V_s": 0.654}, "HSE06": {"sign": "as of holes", "Hall_density_1e22_per_cm3": 6.39, "Hall_density_per_atom": 0.799, "Hall_mobility_for_each_nm_of_path_cm2_V_s": 0.545}, "r²SCAN with spin–orbit coupling": {"sign": "as of holes", "Hall_density_1e22_per_cm3": 6.16, "Hall_density_per_atom": 0.77, "Hall_mobility_for_each_nm_of_path_cm2_V_s": 0.566}}, "by_band_in_r²SCAN_for_equal_paths": {"about": "The bands near the Fermi level, upwards in energy, but for those with next to no part. Two that a screw axis sticks together on a face of the zone count as one.", "bands": [{"percent_of_the_conductivity": 15.0, "part_of_the_mean_Hall_coefficient_1e-10_m3_C": 1.37}, {"percent_of_the_conductivity": 37.3, "part_of_the_mean_Hall_coefficient_1e-10_m3_C": 2.67}, {"percent_of_the_conductivity": 28.1, "part_of_the_mean_Hall_coefficient_1e-10_m3_C": -1.61}, {"percent_of_the_conductivity": 19.6, "part_of_the_mean_Hall_coefficient_1e-10_m3_C": -1.43}]}, "magnetoresistance": {"about": "The rise of the resistivity in a field, in % and to no finer than 0.001, for equal paths. It depends only on the field times the path. A mean is over fields and currents along x, y and z. These values have no lab check.", "transverse_mean": {"r²SCAN": {"100 T nm": 1.3, "1000 T nm": 32.0}, "PBEsol": {"100 T nm": 1.3, "1000 T nm": 32.0}, "LAK": {"100 T nm": 1.4, "1000 T nm": 33.0}, "HSE06": {"100 T nm": 1.3, "1000 T nm": 31.0}, "r²SCAN with spin–orbit coupling": {"100 T nm": 0.78, "1000 T nm": 28.0}}, "longitudinal_mean": {"r²SCAN": {"100 T nm": 0.45, "1000 T nm": 4.8}, "PBEsol": {"100 T nm": 0.45, "1000 T nm": 4.8}, "LAK": {"100 T nm": 0.47, "1000 T nm": 5.0}, "HSE06": {"100 T nm": 0.42, "1000 T nm": 5.4}, "r²SCAN with spin–orbit coupling": {"100 T nm": 0.15, "1000 T nm": 3.2}}}, "Fermi_surface": {"r²SCAN": {"rho_lambda_1e-16_ohm_m2": 16.7, "mean_speed_1e5_m_s": 3.83, "ballistic_conductance_1e15_S_m2": {"(001)": 0.395, "(110)": 0.447, "(111)": 0.483}}, "PBEsol": {"rho_lambda_1e-16_ohm_m2": 16.8, "mean_speed_1e5_m_s": 3.42, "ballistic_conductance_1e15_S_m2": {"(001)": 0.4, "(110)": 0.444, "(111)": 0.477}}, "LAK": {"rho_lambda_1e-16_ohm_m2": 16.7, "mean_speed_1e5_m_s": 3.85, "ballistic_conductance_1e15_S_m2": {"(001)": 0.393, "(110)": 0.447, "(111)": 0.485}}, "HSE06": {"rho_lambda_1e-16_ohm_m2": 17.9, "mean_speed_1e5_m_s": 5.66, "ballistic_conductance_1e15_S_m2": {"(001)": 0.361, "(110)": 0.413, "(111)": 0.454}}, "r²SCAN with spin–orbit coupling": {"rho_lambda_1e-16_ohm_m2": 17.9, "mean_speed_1e5_m_s": 3.29, "ballistic_conductance_1e15_S_m2": {"(001)": 0.375, "(110)": 0.418, "(111)": 0.443}}}, "at_0_K": {"Hall_coefficient_1e-10_m3_C": {"r²SCAN": {"equal_mean_free_paths": 1.58, "equal_relaxation_times": 2.32}}, "largest_change_of_a_component_with_finer_meshes_and_sheets_in_r²SCAN": {"equal_mean_free_paths": {"1e-10_m3_C": 0.003, "percent_of_the_largest_component": 0.2}, "equal_relaxation_times": {"1e-10_m3_C": 0.001, "percent_of_the_largest_component": 0.0}}}, "copper_calculated_likewise": {"Hall_coefficient_at_295_K_1e-10_m3_C": {"with_the_phonons'_scattering": {"r²SCAN": -0.399, "PBEsol": -0.389, "RPBE": -0.477}, "equal_mean_free_paths": {"r²SCAN": -0.357, "PBEsol": -0.358, "LAK": -0.35, "HSE06": -0.375}, "equal_relaxation_times": {"r²SCAN": -0.452, "PBEsol": -0.453, "LAK": -0.444, "HSE06": -0.472}}, "transverse_magnetoresistance_at_100_T_nm_percent": {"r²SCAN": 0.027, "PBEsol": 0.027, "LAK": 0.027, "HSE06": 0.028}}, "structure_in_r²SCAN": {"conventional_cell": {"lengths_A": [5.5943, 5.5943, 5.5943], "angles_deg": [90.0, 90.0, 90.0]}, "primitive_vectors_A": [[5.5943, 0.0, 0.0], [0.0, 5.5943, 0.0], [0.0, 0.0, 5.5943]], "fractional_sites": [["Pt", 0.25, 0.0, 0.5], ["Pt", 0.75, 0.0, 0.5], ["Pt", 0.5, 0.25, 0.0], ["Pt", 0.5, 0.75, 0.0], ["Pt", 0.0, 0.5, 0.25], ["Pt", 0.0, 0.5, 0.75], ["O", 0.25, 0.25, 0.25], ["O", 0.75, 0.75, 0.25], ["O", 0.75, 0.25, 0.75], ["O", 0.25, 0.75, 0.75], ["O", 0.75, 0.75, 0.75], ["O", 0.25, 0.25, 0.75], ["O", 0.25, 0.75, 0.25], ["O", 0.75, 0.25, 0.25]]}, "notes_on_the_results": {"doubts": ["In HSE06 the program warned of a possible lower state, with a gap or unpaired spins, though true metals can get that warning too. None was searched for.", "In r²SCAN its bands' parts of the mean Hall coefficient for equal paths nearly cancel, so unequal scattering could change even its sign."]}, "run_times": ["r²SCAN relaxation of the crystal, with a search for lower electronic states, in our DFT code (14 atoms): 116 s on 32 vCPUs (Intel Xeon).", "r²SCAN Fermi sheets at 295 K, with their orbits in a magnetic field, in our DFT code (14 atoms): 364 s on 16 vCPUs (Intel Xeon).", "r²SCAN Fermi sheets at 0 K, with their orbits in a magnetic field, in our DFT code, 2 runs (14 atoms): 24 to 36 s each on 16 vCPUs (AMD EPYC, Intel Xeon).", "PBEsol Fermi sheets at 295 K, with their orbits in a magnetic field, in our DFT code (14 atoms): 160 s on 16 vCPUs (Intel Xeon).", "LAK Fermi sheets at 295 K, with their orbits in a magnetic field, in our DFT code (14 atoms): 263 s on 16 vCPUs (Intel Xeon).", "HSE06 Fermi sheets at 295 K, with their orbits in a magnetic field, in our DFT code (14 atoms): 280 s on 16 vCPUs (AMD EPYC 9755).", "r²SCAN with spin–orbit coupling Fermi sheets at 295 K, with their orbits in a magnetic field, in our DFT code (14 atoms): 73 s on 16 vCPUs (AMD EPYC 9R45)."]}